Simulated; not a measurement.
{"formula": "Fe2NiAuN", "space_group": "P4/mmm", "property": "Bader charges", "method": {"name": "r²SCAN, with Bader's analysis of the density", "program": "our DFT code", "known_error": "In our tests on over 100 crystals, our DFT code's and VASP's mean charges of an element differed by 0.01 e in the median, and by about 0.3 e at most, in perchlorates, where our DFT code's match a calculation with all the electrons."}, "notes": ["A Bader charge is not an oxidation state: in a salt it's usually smaller, and in an alloy it also counts how the atoms share the space.", "Our own script averages the atoms' charges, and gives any maximum of the density on a bond between two like atoms of a non-metal or metalloid to those atoms.", "Electrons between the atoms, as in an electride, count as an atom's unless the density has a maximum there.", "The values leave out spin–orbit coupling.", "The remaining notes are on the crystal's structure and ground state.", "r²SCAN can give a metal moments that are too large, or that the real one lacks, and can choose the wrong order."], "caution": "The crystal's structure or ground state is in some doubt; see the notes after the results.", "structure": {"cell": {"a": 3.892, "c": 3.858}, "sites": [["Fe", "2e", 0, 0.5, 0.5], ["Ni", "1a", 0, 0, 0], ["Au", "1c", 0.5, 0.5, 0], ["N", "1b", 0, 0, 0.5]], "relaxed_in": "r²SCAN", "starting_structure": "a calculated one from the Alexandria database"}, "values": {"mean_charges_e": {"Fe": 0.93, "Ni": 0.43, "Au": -0.87, "N": -1.43}, "mean_basin_volumes_Å3": {"Fe": 9.7, "Ni": 10.3, "Au": 20.1, "N": 8.7}}, "ground_state": {"method": "r²SCAN", "program": "our DFT code", "energy_above_hull_meV_per_atom": 5, "magnetic_order": "antiferromagnetic"}, "notes_on_the_results": {"notes": ["The remaining notes are on the crystal's structure and ground state.", "In its magnetic order, a distortion strains the crystal by up to 2.7%, which is averaged out in the structure that is given."]}, "run_times": {"this_property": ["Our DFT code, r²SCAN single point with Bader charges (10 atoms, 9×9×9 k-mesh, spin-polarised): 28 s on 16 vCPUs (AMD EPYC)."]}}